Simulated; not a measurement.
{"formula": "FeSc2VO6", "space_group": "P1", "property": "spontaneous polarisation and its reversal", "method": {"name": "r²SCAN+U (U = 2.5 eV on Fe and 1 eV on V), by the Berry phase along a path from a relaxed non-polar structure, at 0 K", "program": "The DFT code, with our own scripts for that structure, the path, the branch and the barrier", "known_error": "In our tests on 22 ferroelectric phases, the polarisation at 0 K was typically 28% from the one measured at finite temperature and usually too high, by half or more in all five with barriers under 5 meV per atom. At worst it was 6.6 times the measured one in SrBi₂Ta₂O₉ and 3.5 times in Sn₂P₂S₆, or 1.9 and 2.3 times other published values, which we took up only after seeing those misses. No measurement tests the barrier or the field."}, "notes": ["The polarisation by this route is the change from the reference, a non-polar structure halfway to the reversed crystal, on the one branch that the Berry phase follows over 10 points of a path from there to the crystal, which are interpolated and not relaxed. It is the charge that this route carries, and one that moves other atoms, or turns whole molecules, can give another size or the opposite sign.", "The components add as vectors along the cell's oblique axes, and so aren't projections.", "The shifts of the crystal's sites run from the reference to the crystal, and are measured from the mean of the O atoms.", "References were sought only in the cell of the crystal's magnetic order. An antipolar order that needs a larger cell wasn't tried, and could lie far lower, even below the crystal.", "The remaining notes are on the crystal's structure and ground state.", "In our tests on oxides, the gap in r²SCAN with a U missed measured ones by 0.5 eV on average, and was about as often too wide as too narrow.", "r²SCAN+U can choose the wrong magnetic order, or give one to a crystal that really has none."], "caution": "Some of these results are doubtful; see the notes after them.", "structure": {"cell": {"a": 5.151, "b": 5.219, "c": 5.519, "alpha": 117.47, "beta": 90.75, "gamma": 118.95}, "sites": [["Fe", "1a", 0, 0, 0], ["Sc", "1a", 0.2142, 0.4402, 0.6384], ["Sc", "1a", 0.7118, 0.4327, 0.1421], ["V", "1a", 0.5079, 0.0196, 0.5244], ["O", "1a", 0.1335, 0.5621, 0.3364], ["O", "1a", 0.3147, 0.2073, 0.8055], ["O", "1a", 0.3926, 0.1908, 0.3199], ["O", "1a", 0.6101, 0.9263, 0.8227], ["O", "1a", 0.7644, 0.9229, 0.3389], ["O", "1a", 0.8876, 0.4989, 0.8116]], "relaxed_in": "r²SCAN+U (U = 2.5 eV on Fe and 1 eV on V)", "starting_structure": "a calculated one from the Alexandria database"}, "values": {"spontaneous_polarisation_μC_per_cm2": null, "switching_barrier_upper_bound_meV_per_atom": 153, "polar_well_depth_upper_bound_meV_per_atom": null, "ideal_switching_field_upper_bound_MV_per_cm": null, "polarisation_by_this_route_μC_per_cm2": 102, "its_components_along_the_axes_μC_per_cm2": {"a": -27.2, "b": -72.4, "c": -120}, "quanta_between_branches_μC_per_cm2": {"a": 75.2, "b": 76.2, "c": 80.6}, "shifts_along_the_polarisation_Å": {"Fe": 0.34, "Sc1": 1.44, "Sc2": 0.25, "V": 0.23, "O1": -0.13, "O2": 0.11, "O3": -0.1, "O4": 0.1, "O5": -0.1, "O6": 0.12}, "reference_band_gap_eV": 0.84, "reference_energy_above_the_crystal_meV_per_atom": null, "reference_structure": {"space_group": "P-1", "cell": {"a": 5.279, "b": 5.294, "c": 5.476, "alpha": 90.25, "beta": 118.6, "gamma": 119.1}, "sites": [["Fe", "1a", 0, 0, 0], ["Sc", "2i", 0.4152, 0.7129, 0.1246], ["V", "1g", 0, 0.5, 0.5], ["O", "2i", 0.0997, 0.3858, 0.2279], ["O", "2i", 0.1598, 0.3001, 0.7576], ["O", "2i", 0.4696, 0.8635, 0.7633]]}}, "ground_state": {"method": "r²SCAN+U", "program": "dft", "energy_above_hull_meV_per_atom": 49, "magnetic_order": "antiferromagnetic"}, "notes_on_the_results": {"notes": ["The polarisation is given as this route's and not as the crystal's, since the crystal nearly has a centre of symmetry but for the order of its elements. The route takes ions to other sites, and the crystal's own distortion may give far less.", "Relaxed with its symmetry held, the reference came out 68.9 meV per atom above the crystal. It is given with its own axes, origin and order of sites.", "The path has a hump, 48% of the way from the crystal to the reference. It may be far smaller or absent on a better path, and another route could be easier. Without the hump, the barrier would be the reference's own height.", "The ideal field, which is too unsure to be given as a value, came out as at most 85.7 MV/cm, from the path's steepest slope of the energy against the polarisation, with the whole crystal turning over at once. Real crystals switch at far lower fields, by moving the walls between domains, if they don't break down first.", "The path has a gap at every point that was calculated.", "With a U this crystal's electrons have several states, which weren't searched again in the reference. That could therefore lie lower, so its energy, the well's depth and the field aren't given as values. Where a reference slides back into the crystal, it is relaxed again from a symmetric filling of the orbitals, which can leave it tens of meV per atom too high."]}, "run_times": {"this_property": ["r²SCAN+U relaxation, 2 runs (20 atoms, spin-polarised): 48 s (90 k-points, 2 steps) and 2.3 min (48 k-points, 16 steps) on 16 vCPUs (Intel Xeon).", "r²SCAN+U single point (20 atoms, 192 k-points, spin-polarised): 84 s on 16 vCPUs (Intel Xeon).", "r²SCAN+U single point with band energies, 3 runs (20 atoms, 192 k-points, spin-polarised): from 54 s (bands at 30 k-points) to 80 s (bands at 296 k-points) on 16 vCPUs (Intel Xeon), summing to 3.2 min.", "r²SCAN+U single point with Berry-phase polarisation, 12 runs (20 atoms, 100 k-points, spin-polarised): 25 s to 1.8 min each on 16 vCPUs (Intel Xeon), summing to 9.9 min.", "Together these used 4.7 vCPU-hours."]}}